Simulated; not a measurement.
{"formula": "CuNb(PO4)2", "space_group": "P2_1/m", "property": "elastic stiffness", "method": {"name": "r²SCAN, from the stresses under strains of about 1% with the atoms relaxed, at 0 K", "program": "dft", "known_error": "In our tests of r²SCAN on semiconductors and insulators without moments, the bulk modulus was typically 6% from the measured one (167 crystals), and the shear modulus 4%, mostly too high (57). The strained cells have tetrahedra with Blöchl's correction."}, "notes": ["The constants are the independent ones, in Voigt's notation, with x along a and y in the plane of a and b.", "The first three moduli are a polycrystal's, as Hill's means of Reuss's and Voigt's bounds, and they give the sound speeds and the Debye temperature. The hydrostatic bulk modulus is a single crystal's, in the limit of zero pressure. The minimum conductivity is Cahill's estimate of what vibrations alone would carry in the same solid fully disordered, at high temperature, and isn't the crystal's.", "An elastically stable crystal can still have unstable vibrations.", "The remaining notes are on the crystal's structure and ground state.", "r²SCAN binds monovalent Cu in oxides too weakly against divalent Cu and the metal, by about 0.1 eV for each Cu atom in our test against measurement. So it makes Cu₂O unstable against CuO and Cu, though the real one is stable.", "r²SCAN puts Cu's and Ag's filled d levels too high, so such a compound's gap is typically 0.8 to 1.5 eV too narrow, and can close."], "values": {"bulk_modulus_GPa": 39.6, "shear_modulus_GPa": 31.2, "young_modulus_GPa": 74.2, "poisson_ratio": 0.19, "elastically_stable": true, "elastic_constants_GPa": {"C11": 96.4, "C12": -6.0, "C13": 36.1, "C22": 120, "C23": -6.3, "C33": 92.8, "C44": 32.0, "C55": 31.4, "C66": 16.3, "C15": -4.7, "C25": -7.6, "C35": 11.9, "C46": 3.0}, "density_g_per_cm3": 3.84, "hydrostatic_bulk_modulus_GPa": 39.5, "bulk_modulus_bounds_GPa": [39.5, 39.7], "shear_modulus_bounds_GPa": [27.5, 35.0], "universal_anisotropy_index": 1.4, "bulk_over_shear_modulus": 1.27, "young_moduli_along_x_y_z_GPa": [79.2, 118, 73.3], "linear_compressibilities_along_x_y_z_per_TPa": [7.84, 9.15, 8.32], "longitudinal_sound_speed_km_per_s": 4.6, "transverse_sound_speed_km_per_s": 2.85, "mean_sound_speed_km_per_s": 3.15, "debye_temperature_K": 404, "minimum_lattice_thermal_conductivity_W_per_m_K": 1.1}, "structure": {"cell": {"a": 5.084, "b": 6.066, "c": 9.728, "beta": 91.79}, "sites": [["Cu", "2e", 0.0981, 0.25, 0.215], ["Nb", "2e", 0.4228, 0.25, 0.7249], ["P", "2e", 0.5772, 0.25, 0.4063], ["P", "2e", 0.8458, 0.25, 0.9072], ["O", "2e", 0.1212, 0.25, 0.8439], ["O", "2e", 0.2838, 0.25, 0.3878], ["O", "2e", 0.649, 0.25, 0.563], ["O", "2e", 0.8623, 0.25, 0.0594], ["O", "4f", 0.2909, 0.5432, 0.6572], ["O", "4f", 0.3223, 0.5582, 0.1593]], "relaxed_in": "r²SCAN", "starting_structure": "a calculated one from the Alexandria database"}, "ground_state": {"method": "r²SCAN", "program": "dft", "energy_above_hull_meV_per_atom": 81, "magnetic_order": "none"}, "run_times": {"this_property": ["r²SCAN relaxation in a fixed cell for the elastic constants, 9 runs (24 atoms, 1,001 k-points): from 47 s to 1.8 min (both of those: 9 steps) on 16 vCPUs (AMD EPYC), summing to 11 min.", "r²SCAN single point for the elastic constants (24 atoms, 1,001 k-points): 44 s on 16 vCPUs (AMD EPYC).", "Together these used 3.3 vCPU-hours."]}}